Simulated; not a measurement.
{"formula": "Ba2In", "space_group": "I4/mmm", "property": "plasma frequency and Fermi velocity", "method": {"name": "r²SCAN", "program": "The DFT code and BoltzTraP2 26.3.1", "known_error": "In our tests on 28 metals, its plasma frequencies missed the measured ones by 13% in the median and were mostly too high, most of all in the magnets Fe and FeSn, at 1.7 and 2.6 times the measured."}, "notes": ["BoltzTraP2 interpolated the bands from 335 irreducible k-points. The sums over the Fermi surface are at 300 K, without spin–orbit coupling. The plasma frequency is Drude's, unscreened. All electrons are taken to have one mean free path λ, which isn't calculated. Correlations that make electrons heavier are left out.", "These are the figures of the magnetic order that is given, and can change much with that order."], "caution": "The crystal's structure or ground state is in some doubt; see the notes after the results.", "structure": {"cell": {"a": 4.311, "c": 15.74}, "sites": [["Ba", "4e", 0, 0, 0.3733], ["In", "2a", 0, 0, 0]], "relaxed_in": "r²SCAN", "starting_structure": "a calculated one from the Alexandria database"}, "values": {"plasma_frequency_eV": 2.25, "rms_fermi_velocity_1e5_m_per_s": 4.16, "resistivity_times_mean_free_path_1e-16_ohm_m2": 44.6, "lowest_plasma_frequency_eV": 1.75, "highest_plasma_frequency_eV": 2.47, "resistivity_times_mean_free_path_along_best_axis_1e-16_ohm_m2": 35.7, "resistivity_times_mean_free_path_along_worst_axis_1e-16_ohm_m2": 88.5}, "ground_state": {"method": "r²SCAN", "program": "dft", "energy_above_hull_meV_per_atom": 25, "magnetic_order": "antiferromagnetic"}, "notes_on_the_results": {"notes": ["The plasma frequency is 2.47 eV in the ab plane and 1.75 along c, with a root mean square of 2.25. On their own k-mesh, these sums have 0.55 states per eV and atom at the Fermi level.", "The resistivity times λ is 35.7 × 10⁻¹⁶ Ω m² in the ab plane and 88.5 along c, with a harmonic mean of 44.6.", "The remaining notes are on the crystal's structure and ground state.", "Another structure of this formula, one from the Materials Project in space group Pnma, lies 15 meV per atom below the crystal.", "Only some starts reach its moments, and DFT often gives such a metal moments that the real one lacks, so this one's may not be real."]}, "run_times": {"this_property": ["r²SCAN single point with band energies, 5 runs (6 atoms, 864 k-points, spin-polarised): from 30 s (bands at 58 k-points) to 48 s (bands at 320 k-points) on 16 vCPUs (AMD EPYC), summing to 3.4 min.", "BoltzTraP2, band interpolation and Boltzmann transport, 3 runs (6 atoms, 12 bands): from 3 s (58 irreducible k-points) to 4 s (335 irreducible k-points) on 4 vCPUs (AMD EPYC), summing to 11 s.", "Together these used 55 vCPU-minutes."]}}